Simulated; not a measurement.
{"formula": "ZrSnS2", "space_group": "P6_3/mmc", "property": "orbital make-up of the electronic states", "method": {"name": "r²SCAN, with Löwdin's projections of the states", "program": "our DFT code", "known_error": "In our tests on 61 crystals, our DFT code and VASP agreed within 0.05 eV on a centre and 1 point on a share nine times in ten, but another choice of orbitals often changes a share by 10 to 60% of itself, and typically moves a centre by 0.1 eV, or by 0.3 for an early metal's d and 0.7 for a metal's p."}, "notes": ["Our DFT code projects the states on free atoms' orbitals, made orthogonal by Löwdin's method, and our own script averages over energy, so counts and shares are approximate.", "A shell's centre is the mean energy of the middle 80% of its filled states, over all its element's atoms, and its marks are the means around their 10% and 90% points. Its count includes its share of the bonds, so a formally empty shell has one too.", "Energies are from the Fermi level, and states are counted down to −17 eV. A shell may have gaps between its marks, so its centre is a mean and needn't be a level. Weight in a distant band can pull a mark far out, and the centre too.", "Densities of states are of both spins, and are converged to about 5%, except beside narrow peaks and in dips. Those at the Fermi level are averaged over about 0.1 eV, so beside a steep edge they take in its tail.", "The rest of the states lies in shells that aren't named, such as most elements' outer s, or in no orbital, as between the atoms. Most metals' empty p shells aren't projected on, so their neighbours' counts and shares take in part of that weight.", "These states are calculated without spin–orbit coupling, which would split Sn 5p.", "The remaining notes are on the crystal's structure and ground state.", "r²SCAN can give a metal moments that are too large, or that the real one lacks, and can choose the wrong order."], "caution": "The crystal's structure or ground state is in some doubt; see the notes after the results.", "values": {"filled_shells": {"Zr 4d": {"electrons_per_atom": 2.9, "centre_eV": null, "lower_mark_eV": null, "upper_mark_eV": -0.3}, "Sn 5s": {"electrons_per_atom": 1.8, "centre_eV": -6.44, "lower_mark_eV": -8.8, "upper_mark_eV": -1.8}, "Sn 5p": {"electrons_per_atom": 2.0, "centre_eV": null, "lower_mark_eV": null, "upper_mark_eV": -0.6}, "S 3p": {"electrons_per_atom": 4.6, "centre_eV": -3.6, "lower_mark_eV": -5.5, "upper_mark_eV": -2.1}}, "states_at_the_fermi_level_per_eV_per_atom": 0.34, "mean_states_per_eV_per_atom_in_ranges_from_the_fermi_level": {"−1.5 to 0 eV": 0.28, "−0.3 to 0 eV": 0.42, "0 to 0.3 eV": 0.28, "0 to 1.5 eV": 0.33}, "shares_at_the_fermi_level_percent": {"Zr 4d": 51, "Sn 5p": 26, "S 3p": 12, "Sn 5s": 6, "the rest": 5}, "states_at_the_fermi_level_per_eV_per_atom_of_its_element": {"Zr 4d": 0.69, "Sn 5s": 0.081, "Sn 5p": 0.36, "S 3p": 0.079}}, "structure": {"cell": {"a": 3.529, "c": 17.553}, "sites": [["Zr", "2c", "1/3", "2/3", 0.25], ["Sn", "2a", 0, 0, 0], ["S", "4e", 0, 0, 0.1597]], "relaxed_in": "r²SCAN", "starting_structure": "a calculated one from the Alexandria database"}, "ground_state": {"method": "r²SCAN", "program": "our DFT code", "energy_above_hull_meV_per_atom": 132, "magnetic_order": "ferromagnetic", "kind_of_order_is_decided_in_this_method": false}, "notes_on_the_results": {"notes": ["Part of Zr 4d lies far down, among the s bands, which pull its lower mark down to −9.9 eV, and can pull its centre too, which comes out at −3.41 eV, so neither is given as a value.", "Part of Sn 5p lies far down, among the s bands, which pull its lower mark down to −8.8 eV, and can pull its centre too, which comes out at −3.09 eV, so neither is given as a value.", "Within 1.5 eV of the Fermi level the density of states, per eV and atom and averaged over about 0.1 eV, is highest (0.56) at +0.55 eV. It stays above half of that from +0.23 to +1.08 eV. Within 1.5 eV of the Fermi level it is lowest (0.17) at −0.95 eV.", "The remaining notes are on the crystal's structure and ground state.", "The magnetic order is undecided, since the lowest states are too close to rank with confidence."]}, "run_times": {"this_property": ["Our DFT code, r²SCAN single point with density of states, 2 runs (8 atoms, 1,764-point k-mesh for the density of states, spin-polarised): 17 s (972 k-points) and 39 s (432 k-points) on 16 vCPUs."]}}